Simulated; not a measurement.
{"title": "Oxidant's insertion, on α-cristobalite SiO₂(101) with 4.9 single silanols per nm²: first SiH₂(NEt₂)₂ binds at O–H and loses NEt₂ as HNEt₂; and in this step N₂O puts one oxygen into the grafted atom's bond to H", "sort": "oxidant's insertion", "process": "Steps of this sort occur in a co-reactant's half-cycle of atomic layer deposition. These molecules and this surface are one of many combinations that were calculated for comparison, and need not be a working process.", "equation": "O–SiH₂(NEt₂)* + N₂O → O–SiH(NEt₂)(OH)* + N₂", "notation": "A star marks what is bound to the surface. The atoms before a grafted atom count the surface's hydrogens that its ligands have taken, and it may be bonded to more. NEt₂ is diethylamido.", "surface": "α-cristobalite SiO₂(101) with 4.9 single silanols per nm², carrying the product of O–H* + SiH₂(NEt₂)₂ → O–SiH₂(NEt₂)* + HNEt₂. Its Si atom is bonded to one O of the face's own", "molecules": ["SiH₂(NEt₂)₂, bis(diethylamino)silane (BDEAS)", "N₂O, nitrous oxide"], "series": [{"series": "on α-cristobalite SiO₂(101) with 4.9 single silanols per nm²: first SiH₂(NEt₂)₂ binds at O–H and loses NEt₂ as HNEt₂; and in this step a molecule puts one oxygen into the grafted atom's bond to H", "what_changes": "the molecule", "here": "N₂O"}], "method": {"slab": "The slab was cut from the bulk crystal, with two sheets of tetrahedra. Its lowest layers are held at the bulk's places, and their cut bonds are capped with H. Its top was annealed with the learned potential PET-MAD-S 1.6, and r²SCAN+rVV10 then chose among several forms. The cell has r²SCAN+rVV10's own lattice constants. For this record DFT relaxed all but the 40 held atoms of the slab's 129 (Si₃₃C₄H₂₇NO₆₄), in a periodic cell of 12.86 by 12.86 Å at 99° (1.63 nm²) that is 27.5 Å high.", "dft": "Plane-wave PAW DFT in our DFT code, with a cutoff of 540 eV (around which the plane waves fade out), the Γ point alone, Gaussian smearing of 0.01 eV and a dipole correction. Each gas is one molecule in a box, at the same cutoff. Structures were converged on r²SCAN+rVV10's own forces, to 0.03 eV/Å unless a doubt says otherwise, by our optimiser, in which a learned potential only chooses the next point. Each energy is then a single point with a search for lower electronic states, magnetic ones included. The values in HSE06-D3(BJ), rev-vdW-DF2, RPBE and ωB97M-V are such single points on r²SCAN+rVV10's structures, and not those methods' own minima or saddles. RPBE has no dispersion term, so can put a state that dispersion binds, as it does a large adsorbed molecule, far too high.", "search": "Paths were searched with the potential PET-MAD (PET-MAD-S 1.6, learned from r²SCAN without spin), with D3(BJ) added. From 2 choices of reacting atoms it relaxed 224 poses with the bonds half made, tried to climb from 32 of them to saddles, and drove the bonds from 20 other starts, and found 18 paths, repeats included. A second learned potential made 151 further searches for saddles and relaxed 200 poses of the adsorbed gas. 7 of the lowest paths were then tried in DFT. The record gives one that runs downhill from the gas if there is one, and otherwise the lowest, preferring those without side reactions. Each saddle has a negative curvature in DFT, and was followed down on both sides. A lower path, or another reaction altogether, may exist. Any barrier between the gas and the path's start wasn't searched for in DFT.", "clusters": "A value “on a cluster” is the slab's in ωB97M-V, plus the named method's less ωB97M-V's on H5N3O2Si, which is cut from each structure around the reacting atoms, with H on its 3 cut bonds. A gas is its own cluster. Those runs are our DFT code's, all-electron and scalar-relativistic, with the functionals in x2c-TZVPPall with added diffuse functions, and with no counterpoise correction. CCSD(T) is on restricted Hartree–Fock orbitals, with a frozen core and frozen natural orbitals, in x2c-TZVPPall, and MP2 adds the step to x2c-QZVPPall with diffuse functions, without extrapolating. Whatever the cluster leaves out, such as most of a molecule's binding by dispersion, stays the hybrid's. As a test of the cut, the change from r²SCAN+rVV10 to ωB97M-V in the barrier differs by 0.09 eV between cluster and slab, or 4% of that value.", "zero_point_terms": "They are harmonic, from the vibrations of 8 atoms at and around the reacting bonds, with all the others held. Each is for r²SCAN+rVV10's own states, and needn't suit a method whose value is between others.", "warnings": "The optimiser's points go through the program's interface for dynamics, which can warn of a trajectory's energy whenever the search jumps to an unrelated structure. A real change of electronic state at a given structure shows against its single point, and is then listed as a doubt."}, "known_errors": ["This sort of step hasn't been checked against measurements. Where 17 of our saddles' energies from the gas were set against experiments, mostly for small molecules on silicon and metals, r²SCAN+rVV10 was off by 0.38 eV on average (70% of their mean size), and too low in 16. On the same structures the error was 0.30 eV (55%) in rev-vdW-DF2, 0.28 eV (51%) in RPBE.", "In 97 random steps of this kind, searched with one potential, a second search with twice the tries found a path more than 0.1 eV lower, or one with no barrier, in 16, where barriers averaged 0.9 eV. Three slower ones hadn't ended, and neither search can find a mechanism that wasn't among its routes.", "On our structures, mostly of non-metals, VASP's single points repeated 133 of r²SCAN+rVV10's barriers to 0.008 eV on average (1% of their mean size), and 159 reaction energies to 0.012 eV (1%). A finer k-mesh moved such values by under 0.01 eV on average (under 1%), and by 0.17 eV at most.", "Energies are electronic ones, extrapolated to no smearing, with no zero-point, thermal or entropy terms and no spin–orbit coupling. They hold for this slab and coverage, and the slab's size wasn't varied for this case."], "reacting_bonds": {"site_and_mechanism": "with the oxygen entering the bond", "bonds_to_form": ["Si112–O132", "H113–O132"], "bonds_to_break": ["Si112–H113", "O132–N131"]}, "outcome": "One saddle was found on the path.", "values": [{"quantity": "barrier", "definition": "The energy of the saddle less that of the path's start.", "eV": {"r²SCAN+rVV10": 2.02, "CCSD(T) on a cluster": null, "HSE06-D3(BJ)": 2.24, "rev-vdW-DF2": 1.88, "RPBE": 1.99, "ωB97M-V": 2.22}, "agreement": "The slab's 4 methods with dispersion span 0.36 eV, or 18% of r²SCAN+rVV10's value.", "zero_point_term_to_add_eV": {"r²SCAN+rVV10": -0.09}}, {"quantity": "saddle's energy from the gas", "definition": "The energy of the saddle less that of the reactants apart. It's negative where the saddle lies below the gas's level.", "eV": {"r²SCAN+rVV10": 1.76, "CCSD(T) on a cluster": null, "HSE06-D3(BJ)": 2.01, "rev-vdW-DF2": 1.68, "RPBE": 2.17, "ωB97M-V": 1.95}, "agreement": "The slab's 4 methods with dispersion agree on the sign, and span 0.33 eV, or 19% of r²SCAN+rVV10's value. RPBE, without dispersion, has the same sign as r²SCAN+rVV10.", "zero_point_term_to_add_eV": {"r²SCAN+rVV10": -0.07}}, {"quantity": "reverse barrier", "definition": "The energy of the saddle less that of the path's end.", "eV": {"r²SCAN+rVV10": 5.96, "CCSD(T) on a cluster": null, "HSE06-D3(BJ)": 6.31, "rev-vdW-DF2": 5.59, "RPBE": 5.73, "ωB97M-V": 6.76}, "agreement": "The slab's 4 methods with dispersion span 1.17 eV, or 20% of r²SCAN+rVV10's value.", "zero_point_term_to_add_eV": {"r²SCAN+rVV10": -0.1}}, {"quantity": "largest rise", "definition": "Each method's own largest rise from one state to a later one, between the reactants and the products, among the states that it calculated. In r²SCAN+rVV10 it's from the path's start to the saddle.", "eV": {"r²SCAN+rVV10": 2.02, "CCSD(T) on a cluster": null, "HSE06-D3(BJ)": 2.24, "rev-vdW-DF2": 1.88, "RPBE": 2.17, "ωB97M-V": 2.22}, "agreement": "The slab's 4 methods with dispersion span 0.36 eV, or 18% of r²SCAN+rVV10's value.", "zero_point_term_to_add_eV": {"r²SCAN+rVV10": -0.09}}, {"quantity": "adsorption energy", "definition": "The energy of the path's start less that of the reactants apart. It's negative where the gas binds, before it reacts. Only places near the reacting sites were searched.", "eV": {"r²SCAN+rVV10": -0.26, "CCSD(T) on a cluster": -0.27, "HSE06-D3(BJ)": -0.23, "rev-vdW-DF2": -0.19, "RPBE": 0.18, "ωB97M-V": -0.27}, "agreement": "The slab's 4 methods with dispersion agree on the sign, and span 0.08 eV, or 31% of r²SCAN+rVV10's value. RPBE, without dispersion, has the opposite sign to r²SCAN+rVV10.", "zero_point_term_to_add_eV": {"r²SCAN+rVV10": 0.02}}, {"quantity": "reaction energy", "definition": "The energy of the products apart less that of the reactants apart. It's negative where the step releases energy. The surface after was relaxed from this path's end, and may not be in its lowest form.", "eV": {"r²SCAN+rVV10": -4.01, "CCSD(T) on a cluster": -4.63, "HSE06-D3(BJ)": -4.1, "rev-vdW-DF2": -3.74, "RPBE": -3.6, "ωB97M-V": -4.62}, "agreement": "The slab's 4 methods with dispersion agree on the sign, and span 0.88 eV, or 22% of r²SCAN+rVV10's value. RPBE, without dispersion, has the same sign as r²SCAN+rVV10.", "zero_point_term_to_add_eV": {"r²SCAN+rVV10": 0.01}}, {"quantity": "reaction energy to the lowest product found", "definition": "The same equation's energy, to the lowest product of a separate search over sites and conformers, which a learned potential proposed and DFT relaxed. No path to that product was calculated. This case's series take this value. Its route or site, before it relaxed: with the oxygen entering the bond. In it Si112 is bonded to H113, O105, O132 and N117; H114 is bonded to O132; O132 is bonded to H114 and Si112.", "eV": {"r²SCAN+rVV10": -4.25, "HSE06-D3(BJ)": -4.33, "rev-vdW-DF2": -3.92, "RPBE": -3.67, "ωB97M-V": -4.87}, "agreement": "The slab's 4 methods with dispersion agree on the sign, and span 0.95 eV, or 22% of r²SCAN+rVV10's value. RPBE, without dispersion, has the same sign as r²SCAN+rVV10."}, {"quantity": "reaction energy before anything leaves", "definition": "The energy of the path's end less that of the reactants apart.", "eV": {"r²SCAN+rVV10": -4.2, "CCSD(T) on a cluster": -4.82, "HSE06-D3(BJ)": -4.31, "rev-vdW-DF2": -3.91, "RPBE": -3.56, "ωB97M-V": -4.81}, "agreement": "The slab's 4 methods with dispersion agree on the sign, and span 0.90 eV, or 21% of r²SCAN+rVV10's value. RPBE, without dispersion, has the same sign as r²SCAN+rVV10.", "zero_point_term_to_add_eV": {"r²SCAN+rVV10": 0.04}}, {"quantity": "desorption energy of what leaves", "definition": "The energy of the products apart less that of the path's end. It includes the surface's relaxation afterwards, and no barrier to it was searched for.", "eV": {"r²SCAN+rVV10": 0.19, "CCSD(T) on a cluster": 0.19, "HSE06-D3(BJ)": 0.2, "rev-vdW-DF2": 0.17, "RPBE": -0.03, "ωB97M-V": 0.19}, "agreement": "The slab's 4 methods with dispersion agree on the sign, and span 0.03 eV, or 16% of r²SCAN+rVV10's value.", "zero_point_term_to_add_eV": {"r²SCAN+rVV10": -0.03}}], "rate_constants": {"about": "log₁₀ of rates in s⁻¹ over one saddle at one site, by harmonic transition-state theory. Each takes its method's energies, and r²SCAN+rVV10's quantum vibrations of the atoms that the zero-point terms cover, with those under 50 cm⁻¹ raised to that. The spread is that of the methods with dispersion. It isn't the whole error, since tunnelling, other paths, anharmonic motion and the other atoms' entropy are left out. None is given where a barrier is too low for the theory, or from a molecule that the method binds by under 3kT. They haven't been checked against measurements, and aren't rates of growth or etching.", "tables": [{"of": "From the gas over the saddle. It's for a free site and an ideal gas at 1 Torr, and holds while adsorbed molecules mostly desorb again. None is given where they would mostly fill the site.", "rates": [{"celsius": 100, "log10_per_second": {"r²SCAN+rVV10": -20.7, "HSE06-D3(BJ)": -24.0, "rev-vdW-DF2": -19.6, "RPBE": -26.2, "ωB97M-V": -23.2}, "spread_in_decades": 4.4}, {"celsius": 200, "log10_per_second": {"r²SCAN+rVV10": -15.7, "HSE06-D3(BJ)": -18.4, "rev-vdW-DF2": -14.9, "RPBE": -20.1, "ωB97M-V": -17.7}, "spread_in_decades": 3.5}, {"celsius": 300, "log10_per_second": {"r²SCAN+rVV10": -12.4, "HSE06-D3(BJ)": -14.6, "rev-vdW-DF2": -11.8, "RPBE": -16.0, "ωB97M-V": -14.1}, "spread_in_decades": 2.8}, {"celsius": 400, "log10_per_second": {"r²SCAN+rVV10": -10.1, "HSE06-D3(BJ)": -12.0, "rev-vdW-DF2": -9.5, "RPBE": -13.2, "ωB97M-V": -11.5}, "spread_in_decades": 2.5}]}, {"of": "From the path's start over the saddle. The molecule can desorb instead, so this doesn't rank gases by how readily they react.", "rates": [{"celsius": 100, "log10_per_second": {"r²SCAN+rVV10": -14.2, "HSE06-D3(BJ)": -17.2, "rev-vdW-DF2": -12.3, "RPBE": null, "ωB97M-V": -16.9}, "spread_in_decades": 4.9}, {"celsius": 200, "log10_per_second": {"r²SCAN+rVV10": -8.6, "HSE06-D3(BJ)": -11.0, "rev-vdW-DF2": -7.1, "RPBE": null, "ωB97M-V": -10.7}, "spread_in_decades": 3.9}, {"celsius": 300, "log10_per_second": {"r²SCAN+rVV10": -5.0, "HSE06-D3(BJ)": -7.0, "rev-vdW-DF2": -3.8, "RPBE": null, "ωB97M-V": -6.8}, "spread_in_decades": 3.2}, {"celsius": 400, "log10_per_second": {"r²SCAN+rVV10": -2.5, "HSE06-D3(BJ)": -4.1, "rev-vdW-DF2": -1.4, "RPBE": null, "ωB97M-V": -3.9}, "spread_in_decades": 2.7}]}, {"of": "Backwards from the path's end over the saddle. The molecule can desorb instead, so this doesn't rank gases by how readily they react.", "rates": [{"celsius": 100, "log10_per_second": {"r²SCAN+rVV10": -67.9, "HSE06-D3(BJ)": -72.6, "rev-vdW-DF2": -62.9, "RPBE": null, "ωB97M-V": -78.6}, "spread_in_decades": 15.7}, {"celsius": 200, "log10_per_second": {"r²SCAN+rVV10": -51.2, "HSE06-D3(BJ)": -54.9, "rev-vdW-DF2": -47.3, "RPBE": null, "ωB97M-V": -59.7}, "spread_in_decades": 12.4}, {"celsius": 300, "log10_per_second": {"r²SCAN+rVV10": -40.4, "HSE06-D3(BJ)": -43.4, "rev-vdW-DF2": null, "RPBE": null, "ωB97M-V": -47.3}}, {"celsius": 400, "log10_per_second": {"r²SCAN+rVV10": null, "HSE06-D3(BJ)": -35.4, "rev-vdW-DF2": null, "RPBE": null, "ωB97M-V": null}}]}]}, "notes": ["CCSD(T) on a cluster gave no energy for the saddle. Its T₁ diagnostic of 0.025 is too large for one reference to be trusted."], "states": {"about": "All of these are r²SCAN+rVV10's, unless a key names another method. An atom's number is its place in the cell, and a bonded neighbour is any atom within about 1.3 times the sum of the covalent radii, which at a saddle can be a mere contact. Energies count from the surface before the step, with any arriving gas far away. An imaginary wavenumber is from DFT's curvature along a direction that the optimiser's model gave, so its size is a lower limit. Stiff vibrations are the harmonic ones above 1300 cm⁻¹, of the atoms around the reacting bonds alone. A slab's gap and edges are those of the whole thin slab at its k-points, surface states and underside included, so they aren't the material's own. Where a molecule has no bound empty level, its LUMO is a state of its box. The dipole is the whole cell's, and is positive where its positive end is on top.", "in_order": [{"state": "the surface before the step", "is": "a minimum", "lengths_Å": {"Si112–H113": 1.48}, "stiff_vibrations_per_cm": [2223, 2232], "bonded_neighbours_Å": {"Si112": "H114 1.48, H113 1.48, O105 1.63, N117 1.75", "H113": "Si112 1.48"}, "bader_charges_e": {"Si112": 3.05, "H113": -0.7}, "gap_eV": {"r²SCAN+rVV10": 5.18, "HSE06-D3(BJ)": 6.03}, "band_edges_from_the_vacuum_eV": {"r²SCAN+rVV10": {"highest_filled": -6.22, "lowest_empty": -1.04}, "HSE06-D3(BJ)": {"highest_filled": -6.9, "lowest_empty": -0.87}}, "dipole_e_Å": 0.4}, {"state": "the arriving gas", "is": "a molecule of N₂O", "lengths_Å": {"O132–N131": 1.18}, "stiff_vibrations_per_cm": [1339, 2343], "bonded_neighbours_Å": {"N131": "N130 1.13, O132 1.18", "O132": "N131 1.18"}, "bader_charges_e": {"N131": 0.17, "O132": -0.36}, "homo_lumo_gap_eV": {"r²SCAN+rVV10": 7.43, "HSE06-D3(BJ)": 8.63}}, {"state": "the path's start", "is": "a minimum", "energy_eV": -0.26, "lengths_Å": {"Si112–O132": 3.53, "H113–O132": 3.82, "Si112–H113": 1.48, "O132–N131": 1.18}, "stiff_vibrations_per_cm": [1335, 2219, 2239, 2341], "bonded_neighbours_Å": {"Si112": "H114 1.48, H113 1.48, O105 1.63, N117 1.75", "H113": "Si112 1.48", "N131": "N130 1.12, O132 1.18", "O132": "N131 1.18"}, "bader_charges_e": {"Si112": 3.05, "H113": -0.7, "N131": 0.17, "O132": -0.38, "sum over the atoms from the gas": -0.01}, "gap_eV": {"r²SCAN+rVV10": 5.1, "HSE06-D3(BJ)": 5.97}, "dipole_e_Å": 0.39}, {"state": "the saddle", "is": "a saddle", "energy_eV": 1.76, "lengths_Å": {"Si112–O132": 1.9, "H113–O132": 1.71, "Si112–H113": 1.55, "O132–N131": 1.48}, "angles_deg": {"H113–Si112–O132": 58, "N131–O132–Si112": 115, "Si112–H113–O132": 71, "N131–O132–H113": 165}, "imaginary_wavenumber_per_cm": 891, "stiff_vibrations_per_cm": [1874, 2163, 2188], "bonded_neighbours_Å": {"Si112": "H114 1.49, H113 1.55, O105 1.64, O132 1.90, N117 1.78", "H113": "Si112 1.55", "N131": "N130 1.11, O132 1.48", "O132": "N131 1.48, Si112 1.90"}, "bader_charges_e": {"Si112": 3.09, "H113": -0.45, "N131": 0.09, "O132": -0.61}, "gap_eV": {"r²SCAN+rVV10": 1.84, "HSE06-D3(BJ)": 2.66}, "dipole_e_Å": 0.36}, {"state": "the path's end", "is": "a minimum", "energy_eV": -4.2, "lengths_Å": {"Si112–O132": 1.63, "H113–O132": 0.96, "Si112–H113": 2.24, "O132–N131": 4.36}, "stiff_vibrations_per_cm": [2240, 2431, 3850], "bonded_neighbours_Å": {"Si112": "H114 1.48, O105 1.63, O132 1.63, N117 1.73", "H113": "O132 0.96", "N131": "N130 1.09", "O132": "H113 0.96, Si112 1.63"}, "bader_charges_e": {"Si112": 3.18, "H113": 0.61, "N131": 0.02, "O132": -1.44}, "gap_eV": {"r²SCAN+rVV10": 4.51, "HSE06-D3(BJ)": 5.9}, "dipole_e_Å": 0.3}, {"state": "the surface after the step", "is": "a minimum", "lengths_Å": {"Si112–O132": 1.63, "H113–O132": 0.96, "Si112–H113": 2.25}, "stiff_vibrations_per_cm": [2246, 3867], "bonded_neighbours_Å": {"Si112": "H114 1.48, O105 1.63, O132 1.63, N117 1.73", "H113": "O132 0.96", "O132": "H113 0.96, Si112 1.63"}, "bader_charges_e": {"Si112": 3.18, "H113": 0.6, "O132": -1.44}, "gap_eV": {"r²SCAN+rVV10": 5.14, "HSE06-D3(BJ)": 5.99}, "band_edges_from_the_vacuum_eV": {"r²SCAN+rVV10": {"highest_filled": -6.3, "lowest_empty": -1.16}, "HSE06-D3(BJ)": {"highest_filled": -7.0, "lowest_empty": -1.01}}, "dipole_e_Å": 0.3}, {"state": "the leaving gas", "is": "a molecule of N₂", "stiff_vibrations_per_cm": [2430], "bonded_neighbours_Å": {"N131": "N130 1.09"}, "bader_charges_e": {"N131": 0.0}, "homo_lumo_gap_eV": {"r²SCAN+rVV10": 9.16, "HSE06-D3(BJ)": 10.84}}]}, "structures": {"about": "Positions in Å of the reacting groups and the atoms that hold them, with the vacuum along +z. The slab is periodic in its plane, so two bonded atoms may be printed a cell apart. The minima and saddles are r²SCAN+rVV10's.", "the path's start": "O105 4.82 11.68 14.26; Si112 4.09 12.02 15.68; H113 5.12 11.86 16.74; H114 3.50 13.37 15.70; N117 2.74 10.93 15.90; N130 4.11 17.06 15.55; N131 4.73 16.17 15.26; O132 5.37 15.23 14.96", "the saddle": "O105 4.79 11.67 14.24; Si112 4.13 12.13 15.66; H113 5.02 11.63 16.83; H114 3.30 13.37 15.55; N117 2.80 10.98 15.93; N130 5.18 15.34 15.19; N131 5.69 14.53 15.75; O132 5.57 13.17 16.33", "the path's end": "O105 4.85 11.64 14.22; Si112 4.18 12.00 15.66; H113 6.17 11.99 16.69; H114 3.73 13.41 15.67; N117 2.77 11.02 15.91; N130 7.51 13.92 15.75; N131 7.87 14.92 15.50; O132 5.27 11.69 16.84"}, "run_times": ["search for the lowest product with the learned potential PET-MAD and D3(BJ), 2 runs (132 to 145 atoms): 421 to 860 s each on 16 vCPUs (AMD EPYC).", "first guesses at the step's saddles with the learned potential PET-MAD and D3(BJ), 2 runs (132 to 145 atoms): 454 to 593 s each on 16 vCPUs (AMD EPYC).", "relaxations with a learned potential, and not DFT, 3 runs (129 to 132 atoms): 42 to 47 s each on one shared H100.", "checks of the proposed structures with the learned potential PET-MAD and D3(BJ), 3 runs (132 to 145 atoms): 34 to 179 s each on 8 vCPUs (AMD EPYC, Intel Xeon).", "r²SCAN+rVV10 relaxation in our DFT code, with the learned potential PET-MAD choosing the steps, 15 runs (112 to 132 atoms): 32 to 167 s each on 16 vCPUs (AMD EPYC, Intel Xeon).", "r²SCAN+rVV10 single point in our DFT code, with a search for lower electronic states, 18 runs (112 to 132 atoms): 43 to 124 s each on 16 vCPUs (AMD EPYC, Intel Xeon).", "r²SCAN+rVV10 relaxation of a molecule in our DFT code, with the learned potential PET-MAD choosing the steps (33 atoms): 34 s on 16 vCPUs (AMD EPYC).", "r²SCAN+rVV10 single point of a molecule in our DFT code, with a search for lower electronic states (33 atoms): 33 s on 16 vCPUs (AMD EPYC).", "search for the step's paths with the learned potential PET-MAD and D3(BJ) (132 atoms): 5,400 s on 16 vCPUs (AMD EPYC).", "searches for saddles and their ends with a learned potential, and not DFT, 3 runs (132 atoms): 30 to 180 s each on one shared H100.", "turning groups about their bonds, with no energies: 3 s on 4 vCPUs (Intel Xeon).", "r²SCAN+rVV10 relaxation of a molecule in our DFT code, with the learned potential PET-MAD choosing the steps, 2 runs (2 to 3 atoms): 20 to 30 s each on 8 vCPUs (Intel Xeon).", "r²SCAN+rVV10 single point of a molecule in our DFT code, with a search for lower electronic states, 2 runs (2 to 3 atoms): 21 to 35 s each on 8 vCPUs (Intel Xeon).", "r²SCAN+rVV10 search for saddles and their ends in our DFT code, with the learned potential PET-MAD choosing the steps (132 atoms): 3,549 s on 16 vCPUs (Intel Xeon).", "rev-vdW-DF2 single point in our DFT code, with a search for lower electronic states, 2 runs (129 to 130 atoms): 41 to 69 s each on 16 vCPUs (AMD EPYC).", "RPBE single point in our DFT code, with a search for lower electronic states, 2 runs (129 to 130 atoms): 45 s each on 16 vCPUs (AMD EPYC, Intel Xeon).", "HSE06-D3(BJ) single point in our DFT code, with a search for lower electronic states (130 atoms): 14 s on one H100.", "ωB97M-V single point in our DFT code, with a search for lower electronic states (130 atoms): 27 s on one H100.", "rev-vdW-DF2 single point of a molecule in our DFT code, with a search for lower electronic states, 2 runs (2 to 3 atoms): 18 to 29 s each on 8 vCPUs (AMD EPYC, Intel Xeon).", "RPBE single point of a molecule in our DFT code, with a search for lower electronic states, 2 runs (2 to 3 atoms): 11 to 19 s each on 8 vCPUs (Intel Xeon).", "HSE06-D3(BJ) single point of a molecule in our DFT code, with a search for lower electronic states, 2 runs (2 to 3 atoms): 22 to 33 s each on 8 vCPUs (AMD EPYC, Intel Xeon).", "ωB97M-V single point of a molecule in our DFT code, with a search for lower electronic states, 2 runs (2 to 3 atoms): 44 to 71 s each on 8 vCPUs (Intel Xeon).", "HSE06-D3(BJ) single point in our DFT code, with a search for lower electronic states (129 atoms): 21 s on one H200.", "ωB97M-V single point in our DFT code, with a search for lower electronic states (129 atoms): 30 s on one H200.", "rev-vdW-DF2 single points on 4 structures in our DFT code, with a search for lower electronic states (132 atoms): 265 s on 16 vCPUs (Intel Xeon).", "RPBE single points on 4 structures in our DFT code, with a search for lower electronic states (132 atoms): 636 s on 16 vCPUs (Intel Xeon).", "HSE06-D3(BJ) single points on 4 structures in our DFT code, with a search for lower electronic states (132 atoms): 78 s on one H100.", "ωB97M-V single points on 4 structures in our DFT code, with a search for lower electronic states (132 atoms): 180 s on one H100.", "r²SCAN+rVV10 force constants by finite differences in our DFT code, 5 runs (129 to 132 atoms): 302 to 574 s each on 16 vCPUs (AMD EPYC, Intel Xeon).", "r²SCAN+rVV10 force constants by finite differences in our DFT code, 2 runs (2 to 3 atoms): 64 to 86 s each on 8 vCPUs (AMD EPYC, Intel Xeon).", "single points of a molecule or a capped cluster in HSE06-D3(BJ), ωB97M-V, r²SCAN+rVV10, in a triple-zeta basis, in our DFT code, 7 runs (2 to 11 atoms): 6 to 12 s each on 8 vCPUs (AMD EPYC, Intel Xeon).", "CCSD(T) of a molecule or a capped cluster in a triple-zeta basis, with MP2 in a quadruple-zeta one, in our DFT code, 4 runs (2 to 9 atoms): 8 to 42 s each on 8 vCPUs (AMD EPYC, Intel Xeon).", "CCSD(T) of a molecule or a capped cluster in a triple-zeta basis, with MP2 in a quadruple-zeta one, in our DFT code, 3 runs (11 atoms): 60 to 117 s each on 16 vCPUs (Intel Xeon)."]}